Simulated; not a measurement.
{"formula": "RaSn2O2(OH)2", "space_group": "P2_1/m", "property": "Mössbauer parameters", "of": {"nucleus": "119Sn"}, "method": {"name": "r²SCAN+rVV10", "program": "dft", "known_error": "In our tests its isomer shifts missed 27 measured ones by 0.12 mm/s on average, and its splittings were typically a quarter off, and too large for tin(II)."}, "notes": ["The parameters are for atoms at rest. Velocities are for the γ ray of 23.87 keV. The splitting has the sign of eQVzz, for the excited level's tabulated quadrupole moment Q of −132 mb (Stone, IAEA, INDC(NDS)-0833, 2021). A site's number counts its element's sites in the structure's order.", "The isomer shift is against CaSnO₃ or SnO₂, from the density at the nucleus by a straight line that is fitted to the measured shifts of 27 sites. How well it ranks similar crystals hasn't been tested.", "Spin–orbit coupling is left out, which can move the gradients at and beside Sn. In our tests it moved some heavy elements' by next to nothing, and Bi's in Bi₂Se₃ by over half.", "The remaining notes are on the crystal's structure and ground state.", "Nearly all the compounds of Ra from which the hull is built are copies of like elements' compounds, so a missing competing phase is likelier than usual.", "The gap in r²SCAN+rVV10 is typically 20 to 30% too narrow, by our tests."], "structure": {"cell": {"a": 7.313, "b": 5.781, "c": 7.625, "beta": 109.81}, "sites": [["Ra", "2e", 0.2027, 0.25, 0.4412], ["Sn", "2e", 0.0883, 0.25, 0.8952], ["Sn", "2e", 0.6527, 0.25, 0.1388], ["O", "2e", 0.5421, 0.25, 0.3555], ["O", "2e", 0.7953, 0.25, 0.7108], ["O", "4f", 0.1435, 0.5014, 0.7307], ["H", "2e", 0.6463, 0.25, 0.4776], ["H", "2e", 0.7086, 0.25, 0.7829]], "relaxed_in": "r²SCAN+rVV10", "starting_structure": "a guess, made by putting other elements into another crystal's structure, with its cell estimated from like compounds, by learned potentials and a fit to DFT's volumes"}, "values": {"sites": {"Sn1": {"isomer_shift_mm_per_s": 2.28, "quadrupole_splitting_mm_per_s": 2.39, "Vzz_1e21_V_per_m2": -28.1, "asymmetry": 0.42, "Vzz_axis": "at 49° to its shortest bond (to O)"}, "Sn2": {"isomer_shift_mm_per_s": 2.26, "quadrupole_splitting_mm_per_s": 2.25, "Vzz_1e21_V_per_m2": -27.1, "asymmetry": 0.13, "Vzz_axis": "at 53° to its shortest bond (to O)"}}, "mean_isomer_shift_mm_per_s": 2.27}, "ground_state": {"method": "r²SCAN+rVV10", "program": "dft", "energy_above_hull_meV_per_atom": 13, "magnetic_order": "none"}, "notes_on_the_results": {"notes": ["By Löwdin's projections, Sn1's valence shell holds 1.44 s and 1.65 p electrons, of which the p orbital along the axis of Vzz holds 0.77 electrons, and the two across it 0.44 each on average; Sn2's valence shell holds 1.47 s and 1.66 p electrons, of which the p orbital along the axis of Vzz holds 0.79 electrons, and the two across it 0.43 each on average. These counts move charge from anions to cations, so they compare only between sites with like neighbours, and to about 0.03 electron. In our tests such counts followed large changes of a gradient, but not always those of about 10%. In a few test crystals an s electron was worth about +3.6 mm/s of shift, and a p electron −0.4.", "The remaining notes are on the crystal's structure and ground state.", "The crystal's relaxation began in space group P2_1 with 18 atoms in the primitive cell, and ended within 0.03 Å of the higher symmetry of space group P2_1/m."]}, "run_times": {"this_property": ["r²SCAN+rVV10 single point with electric field gradients (18 atoms, 120 k-points): 24 s on 16 vCPUs (Intel Xeon).", "r²SCAN+rVV10 single point (18 atoms, 120 k-points): 23 s on 16 vCPUs (Intel Xeon).", "Together these used 13 vCPU-minutes."]}}